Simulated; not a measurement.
{"formula": "BaMg2Pt2", "space_group": "I4/mmm", "property": "plasma frequency and Fermi velocity", "method": {"name": "r²SCAN", "program": "The DFT code and BoltzTraP2 26.3.1", "known_error": "In our tests on 28 metals, its plasma frequencies missed the measured ones by 13% in the median and were mostly too high, most of all in the magnets Fe and FeSn, at 1.7 and 2.6 times the measured."}, "notes": ["BoltzTraP2 interpolated the bands from 3053 irreducible k-points. The sums over the Fermi surface are at 300 K, without spin–orbit coupling. The plasma frequency is Drude's, unscreened. All electrons are taken to have one mean free path λ, which isn't calculated. Correlations that make electrons heavier are left out."], "values": {"plasma_frequency_eV": 4.38, "rms_fermi_velocity_1e5_m_per_s": 6.99, "resistivity_times_mean_free_path_1e-16_ohm_m2": 18.9, "lowest_plasma_frequency_eV": 3.77, "highest_plasma_frequency_eV": 5.4, "resistivity_times_mean_free_path_along_best_axis_1e-16_ohm_m2": 13.2, "resistivity_times_mean_free_path_along_worst_axis_1e-16_ohm_m2": 24.1}, "structure": {"cell": {"a": 4.367, "c": 11.923}, "sites": [["Ba", "2a", 0, 0, 0], ["Mg", "4d", 0, 0.5, 0.25], ["Pt", "4e", 0, 0, 0.385]], "relaxed_in": "r²SCAN", "starting_structure": "a calculated one from the Open Quantum Materials Database"}, "ground_state": {"method": "r²SCAN", "program": "dft", "energy_above_hull_meV_per_atom": 0, "magnetic_order": "none"}, "notes_on_the_results": {"notes": ["The plasma frequency is 3.77 eV in the ab plane and 5.40 along c, with a root mean square of 4.38. On their own k-mesh, these sums have 0.34 states per eV and atom at the Fermi level.", "The resistivity times λ is 24.1 × 10⁻¹⁶ Ω m² in the ab plane and 13.2 along c, with a harmonic mean of 18.9."]}, "run_times": {"this_property": ["r²SCAN single point with band energies, 6 runs (5 atoms, 400 k-points): from 15 s (bands at 87 k-points) to 25 s (bands at 320 k-points) on 4 vCPUs (AMD EPYC), summing to 2.0 min.", "r²SCAN single point with band energies, 4 runs (5 atoms, 400 k-points): from 12 s (bands at 1,183 k-points) to 28 s (bands at 1,526 k-points) on 16 vCPUs (AMD EPYC), summing to 67 s.", "BoltzTraP2, band interpolation and Boltzmann transport, 5 runs (5 atoms, 4 bands): from 9 s (87 irreducible k-points) to 84 s (3,053 irreducible k-points) on 4 vCPUs (AMD EPYC), summing to 2.1 min.", "Together these used 34 vCPU-minutes."]}}